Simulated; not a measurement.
{"material": "amorphous Si₀.₈P₀.₂O₂.₁ on 4H-SiC", "family": "amorphous insulators on GaN and silicon carbide", "design": {"channel": "4H-SiC", "host": "Si", "guest": "P", "share": 0.2, "nitrogen": 0}, "what": "one periodic stack of amorphous Si₀.₈P₀.₂O₂.₁ and 4H-SiC(0001), with two interfaces", "formula": "C120H24O75P6Si144", "method": "Quenched from the melt with the learned potential PET-MAD, and partly relaxed in r²SCAN with the channel's inner planes held. The barriers use this stack's line-up, HSE06 edges for the channel, and dielectric-dependent PBE0 edges for the vibrating glass. The channel is two mirrored halves, whose backs are capped with hydrogen and face each other across a gap.", "check_against_measurements": {"summary": "Barriers for holes were compared with 18 photoemission values from three groups, mostly of simple oxides on GaN. A change of insulator within one group's values was 0.63 eV off, against 1.03 eV for predicting no change, but among the metal oxides alone it was hardly better than predicting no change. Barriers for electrons failed the same check (1.6 eV off, no better than no change), and oxynitrides, the interface's own dipole and the other properties are unchecked.", "properties": {"barrier for holes": {"bar": "missed, with an error in a change of 0.63 eV, where 0.5 was allowed and predicting no change gives 1.03", "least_change_taken_as_resolved": "0.65 eV"}}, "failed": {"barrier for electrons": "an error in a change of 1.63 eV, against a bar of 0.50 and 1.60 for predicting no change"}}, "known_limit": "Against 12 measured cases on GaN and SiC, ten of this method's conduction edges were within about 0.8 eV, as often high as low. MgO's was about 3 eV too low, and that of an oxide of Al and Ti 1.5 eV too high. So a change in the barrier for electrons between insulators was no better than predicting none.", "caveats": ["By our own rule, a cell is partly crystallised if its cations' strongest Bragg peak is over half a perfect crystal's. Glassy ones have 0.15 to 0.4 of it, and some lie between.", "The hybrid's gaps of these glasses can miss those of real films by about 2 eV either way. Silica's is 9.9 eV against a measured 8.9 (Afanas'ev and Stesmans, 2000), and MgO's barriers on GaN are 2.3 eV for holes and 0.1 for electrons, against a measured 1.2 and 2.8 (Supardan and colleagues, 2019)."], "against_photoemission": "This very pair wasn't compared. In the check's SiO₂ on 4H-SiC, the insulator's conduction edge over the channel's valence edge is 0.13 eV above one group's measured value, and the barrier for holes is 0.88 eV above one group's measured value. This design may miss by another amount.", "quench_ps": 13.8, "partly_crystallised": false, "strongest_bragg_peak_of_the_cations": 0.351, "barriers_ev": {"electrons": 3.54, "holes": 2.551}, "r2scan_gap_at_one_k_point_ev": 2.017, "largest_force_left_ev_angstrom": 0.127, "structure_from_learned_potential": {"lattice_angstrom": [[9.228, 5.328, 0.0], [-9.228, 5.328, 0.0], [0.0, 0.0, 43.696]], "sites_fractional": [["Si", 0.0093, 0.5136, 0.6254], ["Si", 0.1687, 0.8393, 0.6243], ["Si", 0.0041, 1.0, 0.6289], ["Si", 0.1684, 0.3399, 0.6303], ["Si", 0.3359, 0.6725, 0.6263], ["Si", 0.3429, 0.1743, 0.6273], ["Si", 0.5046, 0.5124, 0.6278], ["Si", 0.6786, 0.8375, 0.6302], ["Si", 0.4964, 0.0021, 0.6278], ["Si", 0.6708, 0.3441, 0.6224], ["Si", 0.8372, 0.6742, 0.6252], ["Si", 0.8338, 0.1821, 0.6285], ["C", 0.1732, 0.6749, 0.6102], ["C", 0.3361, 0.0064, 0.6118], ["C", 0.1711, 0.1723, 0.6159], ["C", 0.3336, 0.5035, 0.6137], ["C", 0.5078, 0.8391, 0.6152], ["C", 0.5027, 0.3435, 0.6123], ["C", 0.6694, 0.6726, 0.6118], ["C", 0.8387, 0.0116, 0.6158], ["C", 0.665, 0.17, 0.6129], ["C", 0.8402, 0.508, 0.6112], ["C", 0.003, 0.8389, 0.6109], ["C", 0.0034, 0.3405, 0.614], ["Si", 0.1676, 0.6677, 0.5683], ["Si", 0.3337, 0.001, 0.569], ["Si", 0.1671, 0.1675, 0.5708], ["Si", 0.3329, 0.5001, 0.57], ["Si", 0.5019, 0.8343, 0.5705], ["Si", 0.4998, 0.3354, 0.5691], ["Si", 0.6666, 0.6678, 0.5694], ["Si", 0.834, 0.0022, 0.5709], ["Si", 0.6662, 0.1661, 0.5693], ["Si", 0.8351, 0.502, 0.5686], ["Si", 0.0003, 0.8344, 0.5688], ["Si", 0.0008, 0.334, 0.57], ["C", 0.1667, 0.5, 0.5552], ["C", 0.3333, 0.8333, 0.5552], ["C", 0.1667, 1.0, 0.5552], ["C", 0.3333, 0.3333, 0.5552], ["C", 0.5, 0.6667, 0.5552], ["C", 0.5, 0.1667, 0.5552], ["C", 0.6667, 0.5, 0.5552], ["C", 0.8333, 0.8333, 0.5552], ["C", 0.6667, 1.0, 0.5552], ["C", 0.8333, 0.3333, 0.5552], ["C", 0.0, 0.6667, 0.5552], ["C", 0.0, 0.1667, 0.5552], ["Si", 0.1667, 0.5, 0.5119], ["Si", 0.3333, 0.8333, 0.5119], ["Si", 0.1667, 1.0, 0.5119], ["Si", 0.3333, 0.3333, 0.5119], ["Si", 0.5, 0.6667, 0.5119], ["Si", 0.5, 0.1667, 0.5119], ["Si", 0.6667, 0.5, 0.5119], ["Si", 0.8333, 0.8333, 0.5119], ["Si", 0.6667, 1.0, 0.5119], ["Si", 0.8333, 0.3333, 0.5119], ["Si", 0.0, 0.6667, 0.5119], ["Si", 0.0, 0.1667, 0.5119], ["C", 0.1667, 0.6667, 0.4975], ["C", 0.3333, 0.0, 0.4975], ["C", 0.1667, 0.1667, 0.4975], ["C", 0.3333, 0.5, 0.4975], ["C", 0.5, 0.8333, 0.4975], ["C", 0.5, 0.3333, 0.4975], ["C", 0.6667, 0.6667, 0.4975], ["C", 0.8333, 0.0, 0.4975], ["C", 0.6667, 0.1667, 0.4975], ["C", 0.8333, 0.5, 0.4975], ["C", 0.0, 0.8333, 0.4975], ["C", 0.0, 0.3333, 0.4975], ["Si", 0.1667, 0.6667, 0.4543], ["Si", 0.3333, 0.0, 0.4543], ["Si", 0.1667, 0.1667, 0.4543], ["Si", 0.3333, 0.5, 0.4543], ["Si", 0.5, 0.8333, 0.4543], ["Si", 0.5, 0.3333, 0.4543], ["Si", 0.6667, 0.6667, 0.4543], ["Si", 0.8333, 0.0, 0.4543], ["Si", 0.6667, 0.1667, 0.4543], ["Si", 0.8333, 0.5, 0.4543], ["Si", 0.0, 0.8333, 0.4543], ["Si", 0.0, 0.3333, 0.4543], ["C", 1.0, 0.5, 0.44], ["C", 0.1667, 0.8333, 0.44], ["C", 0.0, 0.0, 0.44], ["C", 0.1667, 0.3333, 0.44], ["C", 0.3333, 0.6667, 0.44], ["C", 0.3333, 0.1667, 0.44], ["C", 0.5, 0.5, 0.44], ["C", 0.6667, 0.8333, 0.44], ["C", 0.5, 1.0, 0.44], ["C", 0.6667, 0.3333, 0.44], ["C", 0.8333, 0.6667, 0.44], ["C", 0.8333, 0.1667, 0.44], ["Si", 1.0, 0.5, 0.3967], ["Si", 0.1667, 0.8333, 0.3967], ["Si", 0.0, 0.0, 0.3967], ["Si", 0.1667, 0.3333, 0.3967], ["Si", 0.3333, 0.6667, 0.3967], ["Si", 0.3333, 0.1667, 0.3967], ["Si", 0.5, 0.5, 0.3967], ["Si", 0.6667, 0.8333, 0.3967], ["Si", 0.5, 1.0, 0.3967], ["Si", 0.6667, 0.3333, 0.3967], ["Si", 0.8333, 0.6667, 0.3967], ["Si", 0.8333, 0.1667, 0.3967], ["C", 0.1667, 0.6667, 0.3822], ["C", 0.3333, 0.0, 0.3822], ["C", 0.1667, 0.1667, 0.3822], ["C", 0.3333, 0.5, 0.3822], ["C", 0.5, 0.8333, 0.3822], ["C", 0.5, 0.3333, 0.3822], ["C", 0.6667, 0.6667, 0.3822], ["C", 0.8333, 0.0, 0.3822], ["C", 0.6667, 0.1667, 0.3822], ["C", 0.8333, 0.5, 0.3822], ["C", 0.0, 0.8333, 0.3822], ["C", 0.0, 0.3333, 0.3822], ["H", 0.1667, 0.6667, 0.3577], ["H", 0.3333, 0.0, 0.3577], ["H", 0.1667, 0.1667, 0.3577], ["H", 0.3333, 0.5, 0.3577], ["H", 0.5, 0.8333, 0.3577], ["H", 0.5, 0.3333, 0.3577], ["H", 0.6667, 0.6667, 0.3577], ["H", 0.8333, 0.0, 0.3577], ["H", 0.6667, 0.1667, 0.3577], ["H", 0.8333, 0.5, 0.3577], ["H", 0.0, 0.8333, 0.3577], ["H", 0.0, 0.3333, 0.3577], ["Si", 0.0016, 0.5022, 0.0068], ["Si", 0.1644, 0.836, 0.0002], ["Si", 0.9996, 0.9997, 0.0007], ["Si", 0.169, 0.3359, 0.0007], ["Si", 0.3438, 0.6733, 0.9985], ["Si", 0.3305, 0.1688, 0.9994], ["Si", 0.497, 0.4986, 0.9986], ["Si", 0.6631, 0.8393, 0.9991], ["Si", 0.4908, 0.9914, 0.0015], ["Si", 0.6599, 0.3204, 0.9976], ["Si", 0.8345, 0.672, 0.9988], ["Si", 0.8319, 0.1691, 0.9994], ["C", 0.1696, 0.6695, 0.0131], ["C", 0.329, 0.0023, 0.0144], ["C", 0.1652, 0.1678, 0.0148], ["C", 0.334, 0.5018, 0.0144], ["C", 0.5004, 0.8337, 0.0169], ["C", 0.5011, 0.3333, 0.0133], ["C", 0.6651, 0.6678, 0.0119], ["C", 0.8344, 0.0033, 0.0136], ["C", 0.6634, 0.1618, 0.0146], ["C", 0.8296, 0.4976, 0.0114], ["C", 0.9981, 0.8325, 0.0158], ["C", 0.001, 0.3347, 0.0143], ["Si", 0.1681, 0.6678, 0.0578], ["Si", 0.3324, 0.001, 0.0576], ["Si", 0.1668, 0.1666, 0.0577], ["Si", 0.3344, 0.5008, 0.0574], ["Si", 0.5005, 0.8332, 0.0584], ["Si", 0.5002, 0.3329, 0.057], ["Si", 0.666, 0.6671, 0.0566], ["Si", 0.8329, 0.0004, 0.0572], ["Si", 0.6656, 0.1652, 0.0575], ["Si", 0.8318, 0.4995, 0.0574], ["Si", 0.9996, 0.8336, 0.0581], ["Si", 0.0004, 0.333, 0.0583], ["C", 0.1667, 0.5, 0.0719], ["C", 0.3333, 0.8333, 0.0719], ["C", 0.1667, 1.0, 0.0719], ["C", 0.3333, 0.3333, 0.0719], ["C", 0.5, 0.6667, 0.0719], ["C", 0.5, 0.1667, 0.0719], ["C", 0.6667, 0.5, 0.0719], ["C", 0.8333, 0.8333, 0.0719], ["C", 0.6667, 1.0, 0.0719], ["C", 0.8333, 0.3333, 0.0719], ["C", 0.0, 0.6667, 0.0719], ["C", 0.0, 0.1667, 0.0719], ["Si", 0.1667, 0.5, 0.1152], ["Si", 0.3333, 0.8333, 0.1152], ["Si", 0.1667, 1.0, 0.1152], ["Si", 0.3333, 0.3333, 0.1152], ["Si", 0.5, 0.6667, 0.1152], ["Si", 0.5, 0.1667, 0.1152], ["Si", 0.6667, 0.5, 0.1152], ["Si", 0.8333, 0.8333, 0.1152], ["Si", 0.6667, 1.0, 0.1152], ["Si", 0.8333, 0.3333, 0.1152], ["Si", 0.0, 0.6667, 0.1152], ["Si", 0.0, 0.1667, 0.1152], ["C", 0.1667, 0.6667, 0.1297], ["C", 0.3333, 0.0, 0.1297], ["C", 0.1667, 0.1667, 0.1297], ["C", 0.3333, 0.5, 0.1297], ["C", 0.5, 0.8333, 0.1297], ["C", 0.5, 0.3333, 0.1297], ["C", 0.6667, 0.6667, 0.1297], ["C", 0.8333, 0.0, 0.1297], ["C", 0.6667, 0.1667, 0.1297], ["C", 0.8333, 0.5, 0.1297], ["C", 0.0, 0.8333, 0.1297], ["C", 0.0, 0.3333, 0.1297], ["Si", 0.1667, 0.6667, 0.1729], ["Si", 0.3333, 0.0, 0.1729], ["Si", 0.1667, 0.1667, 0.1729], ["Si", 0.3333, 0.5, 0.1729], ["Si", 0.5, 0.8333, 0.1729], ["Si", 0.5, 0.3333, 0.1729], ["Si", 0.6667, 0.6667, 0.1729], ["Si", 0.8333, 0.0, 0.1729], ["Si", 0.6667, 0.1667, 0.1729], ["Si", 0.8333, 0.5, 0.1729], ["Si", 0.0, 0.8333, 0.1729], ["Si", 0.0, 0.3333, 0.1729], ["C", 1.0, 0.5, 0.1871], ["C", 0.1667, 0.8333, 0.1871], ["C", 0.0, 0.0, 0.1871], ["C", 0.1667, 0.3333, 0.1871], ["C", 0.3333, 0.6667, 0.1871], ["C", 0.3333, 0.1667, 0.1871], ["C", 0.5, 0.5, 0.1871], ["C", 0.6667, 0.8333, 0.1871], ["C", 0.5, 1.0, 0.1871], ["C", 0.6667, 0.3333, 0.1871], ["C", 0.8333, 0.6667, 0.1871], ["C", 0.8333, 0.1667, 0.1871], ["Si", 1.0, 0.5, 0.2305], ["Si", 0.1667, 0.8333, 0.2305], ["Si", 0.0, 0.0, 0.2305], ["Si", 0.1667, 0.3333, 0.2305], ["Si", 0.3333, 0.6667, 0.2305], ["Si", 0.3333, 0.1667, 0.2305], ["Si", 0.5, 0.5, 0.2305], ["Si", 0.6667, 0.8333, 0.2305], ["Si", 0.5, 1.0, 0.2305], ["Si", 0.6667, 0.3333, 0.2305], ["Si", 0.8333, 0.6667, 0.2305], ["Si", 0.8333, 0.1667, 0.2305], ["C", 0.1667, 0.6667, 0.2449], ["C", 0.3333, 0.0, 0.2449], ["C", 0.1667, 0.1667, 0.2449], ["C", 0.3333, 0.5, 0.2449], ["C", 0.5, 0.8333, 0.2449], ["C", 0.5, 0.3333, 0.2449], ["C", 0.6667, 0.6667, 0.2449], ["C", 0.8333, 0.0, 0.2449], ["C", 0.6667, 0.1667, 0.2449], ["C", 0.8333, 0.5, 0.2449], ["C", 0.0, 0.8333, 0.2449], ["C", 0.0, 0.3333, 0.2449], ["H", 0.1667, 0.6667, 0.2694], ["H", 0.3333, 0.0, 0.2694], ["H", 0.1667, 0.1667, 0.2694], ["H", 0.3333, 0.5, 0.2694], ["H", 0.5, 0.8333, 0.2694], ["H", 0.5, 0.3333, 0.2694], ["H", 0.6667, 0.6667, 0.2694], ["H", 0.8333, 0.0, 0.2694], ["H", 0.6667, 0.1667, 0.2694], ["H", 0.8333, 0.5, 0.2694], ["H", 0.0, 0.8333, 0.2694], ["H", 0.0, 0.3333, 0.2694], ["O", 0.0027, 0.9814, 0.9635], ["O", 0.4841, 0.6726, 0.8392], ["Si", 0.9233, 0.4252, 0.8248], ["O", 0.6153, 0.1994, 0.7022], ["O", 0.0521, 0.8577, 0.792], ["O", 0.8878, 0.4046, 0.8611], ["O", 0.4581, 0.9592, 0.9658], ["O", 0.1599, 0.0743, 0.8771], ["Si", 0.7193, 0.2008, 0.9397], ["O", 0.1311, 0.4527, 0.724], ["O", 0.8729, 0.1673, 0.7317], ["O", 0.1596, 0.3467, 0.6679], ["O", 0.0971, 0.6445, 0.7647], ["Si", 0.5074, 0.5333, 0.702], ["O", 0.682, 0.4323, 0.8795], ["O", 0.8248, 0.2322, 0.6671], ["O", 0.4753, 0.0044, 0.6654], ["O", 0.3663, 0.7942, 0.8649], ["O", 0.6301, 0.0413, 0.9268], ["O", 0.2975, 0.3232, 0.9117], ["O", 0.5622, 0.6501, 0.7812], ["O", 0.8952, 0.0905, 0.8523], ["O", 0.6527, 0.287, 0.9608], ["Si", 0.6954, 0.3336, 0.7717], ["Si", 0.5736, 0.0281, 0.7754], ["O", 0.3483, 0.4136, 0.7131], ["O", 0.5496, 0.2678, 0.8307], ["O", 0.4211, 0.3722, 0.862], ["O", 0.1312, 0.8273, 0.8655], ["O", 0.6174, 0.4763, 0.7105], ["Si", 0.2795, 0.8559, 0.8482], ["O", 0.503, 0.5332, 0.6647], ["O", 0.0941, 0.1298, 0.8138], ["Si", 0.4799, 0.741, 0.8759], ["O", 0.5808, 0.0523, 0.8128], ["O", 0.376, 0.1819, 0.6642], ["O", 0.4698, 0.4721, 0.9612], ["O", 0.7111, 0.8288, 0.6664], ["O", 0.1433, 0.8333, 0.9631], ["P", 0.75, 0.3057, 0.684], ["O", 0.0342, 0.5433, 0.6623], ["O", 0.523, 0.2838, 0.766], ["O", 0.2446, 0.1129, 0.7697], ["O", 0.7965, 0.315, 0.9118], ["Si", 0.1796, 0.3499, 0.7054], ["Si", 0.3877, 0.1271, 0.7549], ["O", 0.5974, 0.899, 0.763], ["Si", 0.8565, 0.8264, 0.6844], ["O", 0.3229, 0.1896, 0.9619], ["O", 0.9148, 0.8566, 0.8642], ["O", 0.2492, 0.8026, 0.813], ["O", 0.0107, 0.3359, 0.8196], ["O", 0.1747, 0.8283, 0.6616], ["P", 0.5436, 0.1219, 0.8409], ["O", 0.843, 0.4383, 0.7037], ["O", 0.4763, 0.7796, 0.9124], ["O", 0.681, 0.3586, 0.6597], ["O", 0.97, 0.025, 0.7619], ["Si", 0.5213, 0.8707, 0.9434], ["O", 0.7527, 0.8375, 0.8199], ["O", 0.8436, 0.204, 0.9629], ["O", 0.8586, 0.6963, 0.9616], ["O", 0.7858, 0.4913, 0.7552], ["O", 0.3643, 0.5537, 0.886], ["Si", 0.8033, 0.9141, 0.8536], ["O", 0.781, 0.3602, 0.8038], ["Si", 0.5813, 0.4116, 0.8499], ["O", 0.9971, 0.9639, 0.6651], ["O", 0.8637, 0.9418, 0.7118], ["Si", 0.0879, 0.0256, 0.7856], ["P", 0.3118, 0.3965, 0.8802], ["O", 0.9953, 0.597, 0.8187], ["Si", 0.1768, 0.6884, 0.6758], ["O", 0.1811, 0.3352, 0.9634], ["P", 0.8309, 0.4441, 0.8905], ["Si", 0.7845, 0.5473, 0.7208], ["Si", 0.518, 0.7262, 0.7546], ["Si", 0.0421, 0.2161, 0.8367], ["O", 0.3585, 0.0929, 0.7182], ["O", 0.0241, 0.8624, 0.9131], ["O", 0.3764, 0.0315, 0.8452], ["Si", 0.3205, 0.3323, 0.9485], ["O", 0.1682, 0.3213, 0.8623], ["O", 0.1928, 0.7137, 0.7117], ["O", 0.555, 0.6832, 0.721], ["O", 0.8683, 0.7181, 0.7143], ["O", 0.929, 0.5847, 0.9038], ["P", 0.9445, 0.0813, 0.7303], ["Si", 0.1904, 0.6132, 0.7398], ["O", 0.1032, 0.1815, 0.7168], ["O", 0.6328, 0.1362, 0.8672], ["Si", 0.4462, 0.1132, 0.6873], ["O", 0.6537, 0.8613, 0.9628], ["O", 0.4134, 0.9963, 0.766], ["Si", 0.6065, 0.678, 0.8173], ["O", 0.8398, 0.6858, 0.6616], ["O", 0.3735, 0.6976, 0.9629], ["O", 0.6423, 0.5492, 0.8276], ["P", 0.0658, 0.9177, 0.8798], ["O", 0.6632, 0.8501, 0.8748], ["Si", 0.0951, 0.7288, 0.7957], ["O", 0.6886, 0.1837, 0.7615], ["O", 0.3156, 0.6759, 0.6635], ["O", 0.3458, 0.6652, 0.7548], ["Si", 0.0053, 0.8405, 0.949]]}, "structure_after_r2scan": {"lattice_angstrom": [[9.228, 5.328, 0.0], [-9.228, 5.328, 0.0], [0.0, 0.0, 43.696]], "sites_fractional": [["Si", 0.0076, 0.5091, 0.6255], ["Si", 0.1674, 0.8352, 0.6246], ["Si", 0.0019, 0.9952, 0.6294], ["Si", 0.1666, 0.3352, 0.6304], ["Si", 0.3348, 0.6686, 0.6263], ["Si", 0.3419, 0.1702, 0.6276], ["Si", 0.5031, 0.5069, 0.6279], ["Si", 0.6765, 0.8327, 0.6304], ["Si", 0.4954, 0.9981, 0.6275], ["Si", 0.6698, 0.3395, 0.6229], ["Si", 0.8357, 0.6695, 0.6251], ["Si", 0.8326, 0.1769, 0.6283], ["C", 0.1717, 0.6712, 0.6102], ["C", 0.3344, 0.0025, 0.6119], ["C", 0.1698, 0.1682, 0.6163], ["C", 0.3327, 0.4998, 0.6139], ["C", 0.5066, 0.8354, 0.6152], ["C", 0.5021, 0.3394, 0.6125], ["C", 0.6678, 0.6683, 0.612], ["C", 0.8372, 0.0074, 0.6159], ["C", 0.6643, 0.1665, 0.6128], ["C", 0.8385, 0.5039, 0.6114], ["C", 0.002, 0.8352, 0.6111], ["C", 0.0021, 0.3366, 0.614], ["Si", 0.1674, 0.6673, 0.5684], ["Si", 0.3333, 0.0003, 0.5692], ["Si", 0.1669, 0.1666, 0.5709], ["Si", 0.3328, 0.4995, 0.5702], ["Si", 0.5018, 0.8336, 0.5705], ["Si", 0.4998, 0.3348, 0.5694], ["Si", 0.6662, 0.667, 0.5695], ["Si", 0.8339, 0.0015, 0.5709], ["Si", 0.666, 0.1655, 0.5694], ["Si", 0.8348, 0.5014, 0.5687], ["Si", 0.0004, 0.8338, 0.569], ["Si", 0.0006, 0.3335, 0.5701], ["C", 0.1667, 0.5, 0.5552], ["C", 0.3333, 0.8333, 0.5552], ["C", 0.1667, 1.0, 0.5552], ["C", 0.3333, 0.3333, 0.5552], ["C", 0.5, 0.6667, 0.5552], ["C", 0.5, 0.1667, 0.5552], ["C", 0.6667, 0.5, 0.5552], ["C", 0.8333, 0.8333, 0.5552], ["C", 0.6667, 1.0, 0.5552], ["C", 0.8333, 0.3333, 0.5552], ["C", 0.0, 0.6667, 0.5552], ["C", 0.0, 0.1667, 0.5552], ["Si", 0.1667, 0.5, 0.5119], ["Si", 0.3333, 0.8333, 0.5119], ["Si", 0.1667, 1.0, 0.5119], ["Si", 0.3333, 0.3333, 0.5119], ["Si", 0.5, 0.6667, 0.5119], ["Si", 0.5, 0.1667, 0.5119], ["Si", 0.6667, 0.5, 0.5119], ["Si", 0.8333, 0.8333, 0.5119], ["Si", 0.6667, 1.0, 0.5119], ["Si", 0.8333, 0.3333, 0.5119], ["Si", 0.0, 0.6667, 0.5119], ["Si", 0.0, 0.1667, 0.5119], ["C", 0.1667, 0.6667, 0.4975], ["C", 0.3333, 0.0, 0.4975], ["C", 0.1667, 0.1667, 0.4975], ["C", 0.3333, 0.5, 0.4975], ["C", 0.5, 0.8333, 0.4975], ["C", 0.5, 0.3333, 0.4975], ["C", 0.6667, 0.6667, 0.4975], ["C", 0.8333, 0.0, 0.4975], ["C", 0.6667, 0.1667, 0.4975], ["C", 0.8333, 0.5, 0.4975], ["C", 0.0, 0.8333, 0.4975], ["C", 0.0, 0.3333, 0.4975], ["Si", 0.1667, 0.6667, 0.4543], ["Si", 0.3333, 0.0, 0.4543], ["Si", 0.1667, 0.1667, 0.4543], ["Si", 0.3333, 0.5, 0.4543], ["Si", 0.5, 0.8333, 0.4543], ["Si", 0.5, 0.3333, 0.4543], ["Si", 0.6667, 0.6667, 0.4543], ["Si", 0.8333, 0.0, 0.4543], ["Si", 0.6667, 0.1667, 0.4543], ["Si", 0.8333, 0.5, 0.4543], ["Si", 0.0, 0.8333, 0.4543], ["Si", 0.0, 0.3333, 0.4543], ["C", 1.0, 0.5, 0.44], ["C", 0.1667, 0.8333, 0.44], ["C", 0.0, 0.0, 0.44], ["C", 0.1667, 0.3333, 0.44], ["C", 0.3333, 0.6667, 0.44], ["C", 0.3333, 0.1667, 0.44], ["C", 0.5, 0.5, 0.44], ["C", 0.6667, 0.8333, 0.44], ["C", 0.5, 1.0, 0.44], ["C", 0.6667, 0.3333, 0.44], ["C", 0.8333, 0.6667, 0.44], ["C", 0.8333, 0.1667, 0.44], ["Si", 1.0, 0.5, 0.3967], ["Si", 0.1667, 0.8333, 0.3967], ["Si", 0.0, 0.0, 0.3967], ["Si", 0.1667, 0.3333, 0.3967], ["Si", 0.3333, 0.6667, 0.3967], ["Si", 0.3333, 0.1667, 0.3967], ["Si", 0.5, 0.5, 0.3967], ["Si", 0.6667, 0.8333, 0.3967], ["Si", 0.5, 1.0, 0.3967], ["Si", 0.6667, 0.3333, 0.3967], ["Si", 0.8333, 0.6667, 0.3967], ["Si", 0.8333, 0.1667, 0.3967], ["C", 0.1667, 0.6667, 0.3822], ["C", 0.3333, 0.0, 0.3822], ["C", 0.1667, 0.1667, 0.3822], ["C", 0.3333, 0.5, 0.3822], ["C", 0.5, 0.8333, 0.3822], ["C", 0.5, 0.3333, 0.3822], ["C", 0.6667, 0.6667, 0.3822], ["C", 0.8333, 0.0, 0.3822], ["C", 0.6667, 0.1667, 0.3822], ["C", 0.8333, 0.5, 0.3822], ["C", 0.0, 0.8333, 0.3822], ["C", 0.0, 0.3333, 0.3822], ["H", 0.1667, 0.6667, 0.3577], ["H", 0.3333, 0.0, 0.3577], ["H", 0.1667, 0.1667, 0.3577], ["H", 0.3333, 0.5, 0.3577], ["H", 0.5, 0.8333, 0.3577], ["H", 0.5, 0.3333, 0.3577], ["H", 0.6667, 0.6667, 0.3577], ["H", 0.8333, 0.0, 0.3577], ["H", 0.6667, 0.1667, 0.3577], ["H", 0.8333, 0.5, 0.3577], ["H", 0.0, 0.8333, 0.3577], ["H", 0.0, 0.3333, 0.3577], ["Si", 0.9996, 0.4991, 0.0064], ["Si", 0.1629, 0.8324, 0.0005], ["Si", 0.998, 0.9965, 0.0008], ["Si", 0.1673, 0.3316, 0.0005], ["Si", 0.341, 0.669, 0.9985], ["Si", 0.3292, 0.1639, 0.0002], ["Si", 0.4942, 0.4936, 0.9981], ["Si", 0.6605, 0.8347, 0.9985], ["Si", 0.4893, 0.9876, 0.0013], ["Si", 0.6579, 0.3163, 0.9976], ["Si", 0.8328, 0.6689, 0.9989], ["Si", 0.829, 0.1644, 0.9996], ["C", 0.1679, 0.666, 0.0133], ["C", 0.3282, 0.9985, 0.0147], ["C", 0.1633, 0.1642, 0.0151], ["C", 0.3322, 0.4984, 0.0142], ["C", 0.4987, 0.8301, 0.0167], ["C", 0.5, 0.3302, 0.0134], ["C", 0.6627, 0.6639, 0.0116], ["C", 0.832, 0.9992, 0.0134], ["C", 0.6615, 0.1584, 0.0148], ["C", 0.8277, 0.4945, 0.0114], ["C", 0.9967, 0.8298, 0.016], ["C", 0.9992, 0.3314, 0.0139], ["Si", 0.1678, 0.667, 0.0578], ["Si", 0.3322, 0.0003, 0.0576], ["Si", 0.1664, 0.1661, 0.0577], ["Si", 0.3341, 0.5003, 0.0571], ["Si", 0.5004, 0.8326, 0.0581], ["Si", 0.5001, 0.3325, 0.0569], ["Si", 0.6654, 0.6664, 0.0563], ["Si", 0.8322, 0.9995, 0.057], ["Si", 0.6649, 0.1642, 0.0574], ["Si", 0.8316, 0.4989, 0.0574], ["Si", 0.9994, 0.8332, 0.0581], ["Si", 0.0003, 0.3326, 0.0581], ["C", 0.1667, 0.5, 0.0719], ["C", 0.3333, 0.8333, 0.0719], ["C", 0.1667, 1.0, 0.0719], ["C", 0.3333, 0.3333, 0.0719], ["C", 0.5, 0.6667, 0.0719], ["C", 0.5, 0.1667, 0.0719], ["C", 0.6667, 0.5, 0.0719], ["C", 0.8333, 0.8333, 0.0719], ["C", 0.6667, 1.0, 0.0719], ["C", 0.8333, 0.3333, 0.0719], ["C", 0.0, 0.6667, 0.0719], ["C", 0.0, 0.1667, 0.0719], ["Si", 0.1667, 0.5, 0.1152], ["Si", 0.3333, 0.8333, 0.1152], ["Si", 0.1667, 1.0, 0.1152], ["Si", 0.3333, 0.3333, 0.1152], ["Si", 0.5, 0.6667, 0.1152], ["Si", 0.5, 0.1667, 0.1152], ["Si", 0.6667, 0.5, 0.1152], ["Si", 0.8333, 0.8333, 0.1152], ["Si", 0.6667, 1.0, 0.1152], ["Si", 0.8333, 0.3333, 0.1152], ["Si", 0.0, 0.6667, 0.1152], ["Si", 0.0, 0.1667, 0.1152], ["C", 0.1667, 0.6667, 0.1297], ["C", 0.3333, 0.0, 0.1297], ["C", 0.1667, 0.1667, 0.1297], ["C", 0.3333, 0.5, 0.1297], ["C", 0.5, 0.8333, 0.1297], ["C", 0.5, 0.3333, 0.1297], ["C", 0.6667, 0.6667, 0.1297], ["C", 0.8333, 0.0, 0.1297], ["C", 0.6667, 0.1667, 0.1297], ["C", 0.8333, 0.5, 0.1297], ["C", 0.0, 0.8333, 0.1297], ["C", 0.0, 0.3333, 0.1297], ["Si", 0.1667, 0.6667, 0.1729], ["Si", 0.3333, 0.0, 0.1729], ["Si", 0.1667, 0.1667, 0.1729], ["Si", 0.3333, 0.5, 0.1729], ["Si", 0.5, 0.8333, 0.1729], ["Si", 0.5, 0.3333, 0.1729], ["Si", 0.6667, 0.6667, 0.1729], ["Si", 0.8333, 0.0, 0.1729], ["Si", 0.6667, 0.1667, 0.1729], ["Si", 0.8333, 0.5, 0.1729], ["Si", 0.0, 0.8333, 0.1729], ["Si", 0.0, 0.3333, 0.1729], ["C", 1.0, 0.5, 0.1871], ["C", 0.1667, 0.8333, 0.1871], ["C", 0.0, 0.0, 0.1871], ["C", 0.1667, 0.3333, 0.1871], ["C", 0.3333, 0.6667, 0.1871], ["C", 0.3333, 0.1667, 0.1871], ["C", 0.5, 0.5, 0.1871], ["C", 0.6667, 0.8333, 0.1871], ["C", 0.5, 1.0, 0.1871], ["C", 0.6667, 0.3333, 0.1871], ["C", 0.8333, 0.6667, 0.1871], ["C", 0.8333, 0.1667, 0.1871], ["Si", 1.0, 0.5, 0.2305], ["Si", 0.1667, 0.8333, 0.2305], ["Si", 0.0, 0.0, 0.2305], ["Si", 0.1667, 0.3333, 0.2305], ["Si", 0.3333, 0.6667, 0.2305], ["Si", 0.3333, 0.1667, 0.2305], ["Si", 0.5, 0.5, 0.2305], ["Si", 0.6667, 0.8333, 0.2305], ["Si", 0.5, 1.0, 0.2305], ["Si", 0.6667, 0.3333, 0.2305], ["Si", 0.8333, 0.6667, 0.2305], ["Si", 0.8333, 0.1667, 0.2305], ["C", 0.1667, 0.6667, 0.2449], ["C", 0.3333, 0.0, 0.2449], ["C", 0.1667, 0.1667, 0.2449], ["C", 0.3333, 0.5, 0.2449], ["C", 0.5, 0.8333, 0.2449], ["C", 0.5, 0.3333, 0.2449], ["C", 0.6667, 0.6667, 0.2449], ["C", 0.8333, 0.0, 0.2449], ["C", 0.6667, 0.1667, 0.2449], ["C", 0.8333, 0.5, 0.2449], ["C", 0.0, 0.8333, 0.2449], ["C", 0.0, 0.3333, 0.2449], ["H", 0.1667, 0.6667, 0.2694], ["H", 0.3333, 0.0, 0.2694], ["H", 0.1667, 0.1667, 0.2694], ["H", 0.3333, 0.5, 0.2694], ["H", 0.5, 0.8333, 0.2694], ["H", 0.5, 0.3333, 0.2694], ["H", 0.6667, 0.6667, 0.2694], ["H", 0.8333, 0.0, 0.2694], ["H", 0.6667, 0.1667, 0.2694], ["H", 0.8333, 0.5, 0.2694], ["H", 0.0, 0.8333, 0.2694], ["H", 0.0, 0.3333, 0.2694], ["O", 0.0019, 0.9779, 0.9637], ["O", 0.4729, 0.6286, 0.8402], ["Si", 0.9141, 0.4066, 0.8268], ["O", 0.6131, 0.1874, 0.7027], ["O", 0.0376, 0.8379, 0.7921], ["O", 0.8955, 0.4141, 0.8634], ["O", 0.4542, 0.951, 0.9657], ["O", 0.1506, 0.0439, 0.871], ["Si", 0.7121, 0.1892, 0.9397], ["O", 0.1247, 0.4389, 0.7242], ["O", 0.8582, 0.1459, 0.7302], ["O", 0.1544, 0.3367, 0.6679], ["O", 0.099, 0.6386, 0.7647], ["Si", 0.5017, 0.5136, 0.7023], ["O", 0.6577, 0.3896, 0.878], ["O", 0.8222, 0.2215, 0.6671], ["O", 0.4743, 0.9972, 0.6651], ["O", 0.3233, 0.7137, 0.8632], ["O", 0.6207, 0.0306, 0.926], ["O", 0.2867, 0.2869, 0.912], ["O", 0.5492, 0.6195, 0.7812], ["O", 0.886, 0.0504, 0.8529], ["O", 0.6477, 0.2774, 0.9609], ["Si", 0.6878, 0.3113, 0.7741], ["Si", 0.5667, 0.0008, 0.7761], ["O", 0.3409, 0.3961, 0.713], ["O", 0.5167, 0.2107, 0.8313], ["O", 0.4001, 0.3324, 0.8606], ["O", 0.124, 0.7947, 0.8686], ["O", 0.6086, 0.4536, 0.7116], ["Si", 0.2709, 0.8184, 0.8511], ["O", 0.5015, 0.5199, 0.6651], ["O", 0.089, 0.115, 0.8136], ["Si", 0.4638, 0.7016, 0.8762], ["O", 0.5543, 0.0015, 0.8137], ["O", 0.3766, 0.1757, 0.6646], ["O", 0.4641, 0.4609, 0.9607], ["O", 0.7071, 0.8203, 0.6666], ["O", 0.1408, 0.828, 0.9636], ["P", 0.7474, 0.2934, 0.6843], ["O", 0.0318, 0.537, 0.6625], ["O", 0.5162, 0.2583, 0.7669], ["O", 0.2376, 0.0863, 0.7701], ["O", 0.7927, 0.3036, 0.9121], ["Si", 0.1727, 0.3365, 0.7053], ["Si", 0.3815, 0.1034, 0.755], ["O", 0.5943, 0.8748, 0.7634], ["Si", 0.8506, 0.8137, 0.6845], ["O", 0.3207, 0.1787, 0.9628], ["O", 0.9022, 0.8175, 0.8658], ["O", 0.2435, 0.8047, 0.8145], ["O", 0.9886, 0.3046, 0.8227], ["O", 0.1733, 0.8219, 0.662], ["P", 0.547, 0.0859, 0.8427], ["O", 0.8406, 0.4241, 0.7044], ["O", 0.4617, 0.7686, 0.9109], ["O", 0.68, 0.349, 0.6604], ["O", 0.965, 0.0173, 0.7625], ["Si", 0.5116, 0.8579, 0.9426], ["O", 0.7413, 0.7944, 0.8208], ["O", 0.8356, 0.1914, 0.9629], ["O", 0.857, 0.6942, 0.9618], ["O", 0.7781, 0.4664, 0.7563], ["O", 0.3682, 0.5207, 0.8897], ["Si", 0.7905, 0.8739, 0.8542], ["O", 0.7649, 0.3448, 0.8076], ["Si", 0.558, 0.3641, 0.848], ["O", 0.9912, 0.9552, 0.6654], ["O", 0.8604, 0.922, 0.7132], ["Si", 0.0799, 0.0081, 0.7857], ["P", 0.3015, 0.3632, 0.8808], ["O", 0.9982, 0.5765, 0.8176], ["Si", 0.1751, 0.6811, 0.6759], ["O", 0.1791, 0.3261, 0.9631], ["P", 0.8131, 0.4298, 0.8911], ["Si", 0.7763, 0.5268, 0.7221], ["Si", 0.5119, 0.7024, 0.7549], ["Si", 0.0278, 0.1867, 0.8381], ["O", 0.3545, 0.0777, 0.7181], ["O", 0.0318, 0.8646, 0.9137], ["O", 0.399, 0.9839, 0.8583], ["Si", 0.316, 0.3178, 0.9485], ["O", 0.1542, 0.297, 0.8642], ["O", 0.192, 0.7021, 0.7118], ["O", 0.5506, 0.6634, 0.7212], ["O", 0.8572, 0.6964, 0.7147], ["O", 0.8841, 0.5703, 0.9062], ["P", 0.9361, 0.0657, 0.7303], ["Si", 0.1873, 0.6005, 0.7398], ["O", 0.0938, 0.168, 0.7168], ["O", 0.6748, 0.1361, 0.8617], ["Si", 0.4443, 0.1036, 0.6873], ["O", 0.6461, 0.8508, 0.9622], ["O", 0.4109, 0.9732, 0.7642], ["Si", 0.5929, 0.6369, 0.8173], ["O", 0.838, 0.6777, 0.6617], ["O", 0.3677, 0.6906, 0.9627], ["O", 0.6204, 0.4999, 0.8251], ["P", 0.0588, 0.8909, 0.8789], ["O", 0.6485, 0.8121, 0.8751], ["Si", 0.0915, 0.7168, 0.7961], ["O", 0.6881, 0.1621, 0.7661], ["O", 0.314, 0.6701, 0.6635], ["O", 0.3405, 0.6455, 0.755], ["Si", 0.0041, 0.8369, 0.9492]]}, "definitions": "The barrier for holes is the channel's valence edge less the insulator's, and that for electrons is the insulator's conduction edge less the channel's. By our own rule, the glass's valence edge passes over one filled level for every 20 anions, which in oxides usually puts it 0.2 to 0.7 eV under the highest, and with nitrogen can put it further. Its conduction edge passes over up to as many empty levels that are spread over fewer than ten atoms.", "run_times": ["r²SCAN and HSE06 on the channel's crystal (8 atoms): 8 s on 16 vCPUs (Intel Xeon).", "melt, quench and vibrations of the glass with PET-MAD, 6 runs (124 atoms): 1,257 to 6,115 s each on 4 vCPUs (AMD EPYC, Intel Xeon).", "r²SCAN relaxation of the glass in the DFT code, 6 runs (124 atoms): 129 to 330 s each on 16 vCPUs (AMD EPYC, Intel Xeon).", "levels of the glass in the DFT code, once with HSE06 and twice with dielectric-dependent PBE0, 6 runs (124 atoms): 301 to 378 s each on 16 vCPUs (AMD EPYC).", "melt and quench of the insulator on the channel with PET-MAD, 10 runs (273 atoms): 1,399 to 3,862 s each on 16 vCPUs (AMD EPYC, Intel Xeon).", "r²SCAN relaxation of the stack in the DFT code, 10 runs (369 atoms): 152 to 382 s each on 16 vCPUs (AMD EPYC, Intel Xeon)."]}